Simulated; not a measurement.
{"material": "amorphous SiO₂/largely crystalline HfO₂ with an oxide layer of 75% Ra and 25% Ta", "family": "dipole layers between amorphous silica and largely crystalline hafnia", "design": {"dopant": "Ra", "codopant": "Ta", "share": 25}, "added_cations_1e14_per_cm2": {"Ra": 5.44, "Ta": 1.81}, "method": "Learned potentials made this structure. NEP89 quenched the two films, and PET-MAD relaxed them, and then, with every mass set to 25 u, melted the middle of the stack at 5000 K, held it at 3200 K for 4.5 ps, cooled it to 1400 K in 9 ps and then to 100 K, and relaxed it. r²SCAN at 500 eV (PAW, Γ point, dipole correction) then relaxed it for up to 12 steps, towards 0.12 eV/Å. Atoms tagged 0 stayed where the potentials put them, and those tagged 2 moved as one body. The undoped stacks' and crystalline oxides' values were calculated beforehand in the DFT code, with the same PAW files. A threshold shift is the vacuum step of a blank, which is the same stack with a layer of HfO₂, less this stack's.", "check_against_measurements": "This method missed its check: for six elements, differences between mean shifts were 0.32 V off, where 0.25 was allowed and predicting no change gives 0.44. That supports a large change's direction, and not its size. The other quantities are unchecked. No measured shift was compared for Ra.", "limits": "There is no silicon channel, gate metal or fixed charge, and the layer was put at the interface by hand. The potentials have no explicit long-range electrostatics. PET-MAD's energies favour large dipoles more than r²SCAN's do, so it probably exaggerates differences between layers. The slab's free faces can set its gap. The melt's height is fixed by an assumed volume for each oxide, which the added thickness mostly repeats.", "note": "This is one small glass. Its step scatters from glass to glass by 0.6 to 1.2 V, depending on the layer, so only the mean of many is a prediction. A state's shares are as the DFT code divides it among the atoms, and another division would give other shares.", "zero_of_the_shifts": "The blank only adds HfO₂ to HfO₂, which should shift nothing, yet its vacuum step lies 0.26 ± 0.05 V from that of the stack with no layer, for an unknown cause. So the zero of these shifts is unsure by about that much, and those from the blank were mostly more negative than the measured ones.", "threshold_shift_of_all_cells_V": {"mean": -0.951, "standard_error": 0.089, "cells": 128, "mean_from_the_stack_with_no_layer": -0.686}, "r2SCAN": {"vacuum_step_hafnia_less_silica_eV": -0.197, "slab_gap_eV": 4.032, "highest_filled_state_shares": {"Si": 0.0, "O": 0.94, "Hf": 0.04, "Ta": 0.0, "Ra": 0.02}, "lowest_empty_state_shares": {"Si": 0.05, "O": 0.48, "Hf": 0.04, "Ta": 0.37, "Ra": 0.07}, "threshold_shift_V": -1.656, "largest_force_left_eV_per_angstrom": 0.081, "dopants": {"Ra": {"effective_coordination_number": 6.17, "oxygen_bond_angstrom": 2.791, "share_of_its_oxygens_on_Si": 0.19, "share_of_its_oxygens_on_Hf": 0.77}, "Ta": {"effective_coordination_number": 4.23, "oxygen_bond_angstrom": 1.897, "share_of_its_oxygens_on_Si": 0.14, "share_of_its_oxygens_on_Hf": 0.43}}, "Si_O_Si_bridges": 45, "oxygens_on_one_Si": 6, "O_O_bonds": 0}, "structure_from_the_learned_potentials": {"cell_angstrom": [10.5, 10.5, 30.0], "elements": "Si Si Si O O O O O Si O O O O O O O O O Si O Si O O O Si O O O O O Si O Si O O Si Si O Si Si Si O O O Si O O O Si O O Si O Si Si O O O O O O O O Si O O O Si Si O Si Si Hf O O Hf Hf O Hf O O O O O O Hf O Hf O Hf Hf O O Hf Hf O O O O Hf O O Hf O O O O Hf Hf Hf O Hf O O O O O Hf O O O O O Hf O Hf Hf O Hf O O O Hf O Hf O O O O O Hf O O O Ta Ra Ta O Ra O O Ra Ra O O O Ra O O O Ra O O", "tags": "1010001100100101101101001010101101011000111101100110110100011001010110001221222122211212222212121222111211211122111121211121212211112222212111211111111111111111111", "positions_angstrom": [[5.189, 9.433, 10.512], [5.356, 6.507, 5.816], [5.557, 1.556, 9.107], [4.18, 5.397, 5.655], [1.628, 4.806, 5.584], [1.114, 8.47, 7.75], [5.051, 2.35, 10.424], [5.297, 3.978, 12.34], [8.049, 5.33, 6.028], [6.78, 2.412, 8.481], [9.549, 1.393, 10.152], [6.089, 2.103, 5.964], [2.906, 4.525, 7.88], [1.268, 3.626, 13.875], [0.042, 10.028, 5.952], [7.526, 2.719, 11.42], [5.111, 6.59, 12.198], [6.75, 5.894, 5.223], [2.947, 5.585, 9.096], [5.954, 9.277, 11.968], [1.043, 8.726, 6.158], [5.474, 8.057, 9.734], [2.514, 9.02, 5.599], [9.442, 9.755, 8.284], [0.512, 1.751, 9.437], [4.476, 9.098, 7.502], [3.602, 9.67, 10.658], [7.927, 3.803, 6.537], [1.695, 10.246, 12.398], [8.487, 1.21, 6.733], [0.349, 4.711, 10.252], [1.786, 0.987, 10.061], [0.017, 8.71, 8.908], [0.268, 4.833, 11.855], [3.513, 2.834, 5.943], [10.475, 2.631, 14.026], [8.79, 1.734, 11.528], [0.571, 7.324, 5.498], [4.574, 1.642, 6.316], [4.758, 7.742, 8.336], [5.92, 2.615, 11.76], [8.286, 0.337, 12.344], [5.983, 0.116, 9.741], [5.878, 1.318, 12.786], [0.358, 5.767, 5.937], [0.84, 3.28, 9.736], [0.918, 9.102, 10.188], [5.62, 6.753, 7.399], [9.351, 6.058, 8.463], [1.527, 5.743, 9.849], [9.349, 4.951, 9.651], [4.083, 9.208, 5.922], [4.063, 5.151, 10.216], [1.38, 5.02, 13.015], [9.804, 0.37, 7.156], [9.616, 7.43, 9.258], [4.896, 7.964, 5.197], [0.142, 5.61, 7.558], [4.504, 1.344, 7.92], [0.482, 1.213, 14.614], [2.92, 5.149, 12.573], [0.369, 1.413, 7.86], [4.37, 0.25, 5.498], [4.343, 5.207, 11.809], [9.456, 5.36, 5.201], [9.313, 3.232, 14.93], [3.315, 7.041, 8.503], [2.031, 10.085, 10.836], [6.733, 10.423, 12.883], [8.207, 6.273, 7.349], [3.06, 4.377, 6.256], [7.349, 2.369, 6.945], [9.709, 7.333, 14.243], [9.885, 5.196, 24.747], [6.389, 8.003, 24.802], [8.063, 10.065, 20.644], [1.139, 9.154, 24.371], [9.887, 10.446, 24.748], [8.136, 3.904, 24.376], [6.385, 6.05, 21.085], [1.137, 7.684, 22.981], [1.136, 5.16, 22.789], [2.886, 5.197, 24.742], [4.881, 0.81, 18.918], [7.984, 6.314, 19.042], [2.887, 1.321, 23.272], [5.981, 7.183, 17.241], [8.139, 9.153, 24.375], [6.384, 2.754, 24.803], [6.386, 1.317, 23.278], [1.136, 3.904, 24.37], [8.135, 2.433, 22.989], [6.8, 9.596, 14.239], [2.888, 6.571, 23.272], [8.32, 5.194, 20.655], [4.645, 10.41, 22.79], [6.389, 1.049, 21.051], [2.888, 8.007, 24.798], [4.642, 5.161, 22.791], [4.637, 3.904, 24.373], [2.665, 3.949, 20.461], [4.589, 6.155, 19.125], [0.966, 10.329, 20.662], [8.138, 7.684, 22.986], [1.732, 8.922, 19.483], [3.01, 7.482, 17.049], [8.136, 5.157, 22.792], [2.908, 7.429, 19.097], [10.422, 10.118, 13.241], [4.443, 4.942, 20.687], [4.64, 7.685, 22.984], [9.885, 1.318, 23.275], [2.923, 0.652, 21.052], [1.31, 6.087, 18.876], [9.994, 2.16, 12.51], [10.124, 3.938, 20.713], [8.136, 10.408, 22.793], [6.508, 2.1, 19.101], [6.386, 5.194, 24.749], [9.845, 1.13, 21.222], [7.448, 9.052, 18.74], [2.87, 6.495, 21.103], [1.135, 10.41, 22.788], [9.758, 2.391, 19.534], [9.89, 8.006, 24.798], [4.76, 10.256, 20.665], [4.641, 9.154, 24.373], [1.135, 2.433, 22.981], [1.126, 5.263, 20.704], [5.212, 3.507, 19.622], [7.931, 3.543, 19.524], [4.602, 8.101, 14.852], [6.388, 6.568, 23.276], [4.638, 2.435, 22.983], [9.886, 6.569, 23.274], [6.388, 10.444, 24.751], [2.888, 10.447, 24.741], [10.254, 3.109, 17.754], [2.885, 2.757, 24.796], [6.4, 8.88, 21.027], [6.296, 7.494, 19.441], [9.779, 9.139, 20.55], [9.887, 2.756, 24.8], [9.899, 6.398, 21.15], [4.502, 6.599, 16.251], [9.841, 8.039, 18.145], [5.975, 7.428, 13.67], [7.805, 7.084, 13.629], [9.248, 0.974, 16.514], [4.508, 8.723, 19.333], [9.52, 6.412, 16.039], [2.923, 2.418, 18.418], [7.538, 4.669, 16.564], [6.717, 2.023, 17.14], [8.305, 0.972, 19.138], [0.92, 6.22, 13.966], [1.135, 4.91, 16.44], [3.903, 4.889, 16.486], [10.077, 9.168, 15.009], [0.766, 1.03, 19.065], [5.7, 9.952, 16.749], [5.763, 5.92, 14.765], [10.004, 8.403, 12.549]]}, "structure_after_r2SCAN": {"cell_angstrom": [10.5, 10.5, 30.0], "elements": "Si Si Si O O O O O Si O O O O O O O O O Si O Si O O O Si O O O O O Si O Si O O Si Si O Si Si Si O O O Si O O O Si O O Si O Si Si O O O O O O O O Si O O O Si Si O Si Si Hf O O Hf Hf O Hf O O O O O O Hf O Hf O Hf Hf O O Hf Hf O O O O Hf O O Hf O O O O Hf Hf Hf O Hf O O O O O Hf O O O O O Hf O Hf Hf O Hf O O O Hf O Hf O O O O O Hf O O O Ta Ra Ta O Ra O O Ra Ra O O O Ra O O O Ra O O", "tags": "1010001100100101101101001010101101011000111101100110110100011001010110001221222122211212222212121222111211211122111121211121212211112222212111211111111111111111111", "positions_angstrom": [[5.136, 9.458, 10.57], [5.356, 6.507, 5.816], [5.537, 1.581, 9.126], [4.18, 5.397, 5.655], [1.628, 4.806, 5.584], [1.114, 8.47, 7.75], [4.991, 2.427, 10.386], [5.203, 4.031, 12.352], [8.049, 5.33, 6.028], [6.78, 2.412, 8.481], [9.486, 1.402, 10.184], [6.089, 2.103, 5.964], [2.906, 4.525, 7.88], [1.082, 3.665, 13.981], [0.042, 10.028, 5.952], [7.431, 2.76, 11.386], [4.93, 6.645, 12.338], [6.75, 5.894, 5.223], [2.916, 5.592, 9.112], [5.873, 9.34, 12.033], [1.043, 8.726, 6.158], [5.433, 8.098, 9.747], [2.514, 9.02, 5.599], [9.442, 9.755, 8.284], [0.45, 1.749, 9.466], [4.476, 9.098, 7.502], [3.542, 9.687, 10.711], [7.927, 3.803, 6.537], [1.583, 10.243, 12.452], [8.487, 1.21, 6.733], [0.312, 4.713, 10.286], [1.706, 0.973, 10.104], [0.017, 8.71, 8.908], [0.209, 4.874, 11.873], [3.513, 2.834, 5.943], [10.242, 2.712, 14.098], [8.692, 1.77, 11.553], [0.571, 7.324, 5.498], [4.574, 1.642, 6.316], [4.758, 7.742, 8.336], [5.83, 2.679, 11.754], [8.158, 0.404, 12.39], [5.922, 0.147, 9.785], [5.753, 1.397, 12.77], [0.358, 5.767, 5.937], [0.786, 3.281, 9.751], [0.897, 9.076, 10.204], [5.62, 6.753, 7.399], [9.351, 6.058, 8.463], [1.475, 5.74, 9.821], [9.324, 4.959, 9.644], [4.083, 9.208, 5.922], [3.987, 5.206, 10.282], [1.242, 5.044, 13.114], [9.804, 0.37, 7.156], [9.607, 7.435, 9.238], [4.896, 7.964, 5.197], [0.142, 5.61, 7.558], [4.504, 1.344, 7.92], [0.167, 1.28, 14.699], [2.785, 5.137, 12.64], [0.369, 1.413, 7.86], [4.37, 0.25, 5.498], [4.213, 5.256, 11.895], [9.456, 5.36, 5.201], [9.074, 3.375, 14.934], [3.315, 7.041, 8.503], [1.963, 10.085, 10.906], [6.603, 10.505, 12.971], [8.207, 6.273, 7.349], [3.06, 4.377, 6.256], [7.349, 2.369, 6.945], [9.567, 7.4, 14.374], [9.739, 5.316, 25.032], [6.242, 8.123, 25.087], [7.928, 10.205, 20.884], [0.993, 9.274, 24.656], [9.741, 10.566, 25.033], [7.99, 4.024, 24.661], [6.251, 6.198, 21.375], [0.991, 7.804, 23.266], [0.989, 5.28, 23.074], [2.74, 5.317, 25.027], [4.732, 0.933, 19.219], [7.842, 6.43, 19.31], [2.741, 1.441, 23.557], [5.809, 7.264, 17.486], [7.993, 9.273, 24.66], [6.238, 2.874, 25.088], [6.24, 1.437, 23.563], [0.99, 4.024, 24.655], [7.988, 2.553, 23.274], [6.623, 9.827, 14.396], [2.742, 6.691, 23.557], [8.182, 5.331, 20.924], [4.499, 10.53, 23.075], [6.25, 1.17, 21.341], [2.742, 8.127, 25.083], [4.496, 5.281, 23.076], [4.491, 4.024, 24.658], [2.524, 4.13, 20.78], [4.444, 6.299, 19.42], [0.832, 10.507, 20.916], [7.992, 7.804, 23.271], [1.604, 9.076, 19.757], [2.95, 7.741, 17.31], [7.99, 5.277, 23.077], [2.776, 7.576, 19.356], [10.304, 10.155, 13.349], [4.307, 5.091, 20.976], [4.494, 7.805, 23.269], [9.739, 1.438, 23.56], [2.788, 0.788, 21.353], [1.202, 6.224, 19.113], [9.86, 2.268, 12.532], [10.022, 4.116, 20.824], [7.99, 10.528, 23.078], [6.344, 2.229, 19.385], [6.24, 5.314, 25.034], [9.676, 1.29, 21.487], [7.304, 9.182, 18.991], [2.724, 6.678, 21.388], [0.989, 10.53, 23.073], [9.588, 2.514, 19.726], [9.744, 8.126, 25.084], [4.615, 10.389, 20.939], [4.495, 9.274, 24.658], [0.989, 2.553, 23.266], [0.999, 5.444, 20.968], [5.035, 3.628, 19.936], [7.74, 3.658, 19.885], [4.452, 8.19, 15.033], [6.242, 6.688, 23.561], [4.492, 2.555, 23.268], [9.74, 6.689, 23.559], [6.241, 10.564, 25.036], [2.742, 10.567, 25.026], [9.874, 3.194, 17.884], [2.739, 2.877, 25.081], [6.277, 9.006, 21.298], [6.17, 7.634, 19.701], [9.649, 9.312, 20.791], [9.741, 2.876, 25.085], [9.755, 6.534, 21.447], [4.336, 6.721, 16.484], [9.743, 8.133, 18.401], [5.778, 7.456, 13.856], [7.612, 7.25, 13.839], [8.812, 1.083, 16.63], [4.379, 8.858, 19.609], [9.369, 6.576, 16.172], [2.827, 2.619, 18.72], [7.443, 4.788, 16.855], [6.456, 2.208, 17.422], [8.137, 1.105, 19.35], [0.763, 6.259, 14.035], [0.872, 4.983, 16.614], [3.643, 5.047, 16.727], [10.032, 9.208, 15.095], [0.67, 1.244, 19.356], [5.295, 10.054, 17.034], [5.576, 5.984, 14.963], [9.804, 8.471, 12.637]]}, "run_times": ["melt and quench of 2 cells with the learned potential PET-MAD, 64 runs (163 atoms): 2,093 to 5,482 s each on 4 vCPUs (AMD EPYC, Intel Xeon).", "r²SCAN relaxation, 128 runs (163 atoms): 359 to 2,235 s each on 16 vCPUs (AMD EPYC, Intel Xeon).", "HSE06 single point, 4 runs (163 atoms): 521 to 1,198 s each on 16 vCPUs (AMD EPYC, Intel Xeon)."]}